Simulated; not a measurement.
{"formula": "Ba3Ce2O5Cl2", "space_group": "I4/mmm", "property": "band gap", "method": {"name": "HSE06, without phonons or spin–orbit coupling", "program": "dft", "known_error": "We have no test on such magnets, and in our tests on 44 magnetic insulators of 3d metals HSE06 missed the measured gap by 0.7 eV on average."}, "notes": ["Whether the gap is direct is judged in the zone of the magnetic cell, which is twice as large as the crystal's primitive cell and folds its bands.", "The remaining notes are on the crystal's structure and ground state.", "r²SCAN+U can choose the wrong magnetic order, or give one to a crystal that really has none."], "caution": "The crystal's structure or ground state is in some doubt; see the notes after the results.", "values": {"band_gap_eV": 1.44, "gap_type": "indirect, but nearly direct", "least_direct_gap_eV": 1.45, "sizes_of_the_largest_moments_within_atomic_spheres_μB": {"Ce": 0.9}}, "structure": {"cell": {"a": 4.556, "c": 25.686}, "sites": [["Ba", "2a", 0, 0, 0], ["Ba", "4e", 0, 0, 0.165], ["Ce", "4e", 0, 0, 0.4115], ["O", "2b", 0, 0, 0.5], ["O", "8g", 0, 0.5, 0.1032], ["Cl", "4e", 0, 0, 0.2917]], "relaxed_in": "r²SCAN+U (U = 1 eV on Ce)", "starting_structure": "a calculated one from the Alexandria database"}, "ground_state": {"method": "r²SCAN+U", "program": "dft", "energy_above_hull_meV_per_atom": 57, "band_gap_eV": 0.19, "magnetic_order": "antiferromagnetic", "kind_of_order_is_decided_in_this_method": false}, "notes_on_the_results": {"notes": ["The remaining notes are on the crystal's structure and ground state.", "The magnetic order is undecided, since the lowest states are too close to rank with confidence."]}, "run_times": {"this_property": ["HSE06 single point with band energies, 2 runs (24 atoms, 20 k-points, spin-polarised): 6.8 min (bands at 4 k-points) and 6.9 min (bands at 5 k-points) on 32 vCPUs (Intel Xeon)."]}}